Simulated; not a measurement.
{"formula": "PdPt2B2", "space_group": "Cc", "property": "optical response and colour of a metal", "method": {"name": "r²SCAN", "program": "dft", "known_error": "In our tests on 21 metals, its reflectance near 633 nm missed the measured one by 4 percentage points in the median, but by 19 to 28 in copper, TiN and AuAl₂, and in an earlier test by 38 in VN."}, "notes": ["The spectrum is that of independent particles, without local fields or spin–orbit coupling. The free electrons' damping isn't calculated, but taken as 0.1 eV. The transitions between bands are smeared by 0.1 eV, and their lifetimes, which would smooth peaks and dips, are left out.", "A reflectance is a flat surface's at normal incidence, and the colour is that of its mirror reflection in daylight. They and ε are means over polarisations. The film is free-standing and has that mean ε, and the sunlight is AM1.5G. The sphere is far smaller than the wavelength, and a value for a range is a mean over photon energy.", "The lowest plasmon is taken as the first energy at which ε₁ rises through zero with an ε₂ under 2, or under 5 if that zero is sharp. The strongest peak of energy loss can lie far higher. Over 8 eV ε₁ often grazes zero, so the plasmon can be many eV wide, and another zero could have counted. Its energy hasn't been tested against measurement."], "values": {"unscreened_plasma_energy_of_free_electrons_eV": 4.59, "polarisation_of_plasmon_and_onset": "none, as they are those of the mean ε", "lowest_plasmon_eV": 20.58, "interband_onset_eV": null, "reflectance_percent": {"450 nm": 48, "550 nm": 51, "633 nm": 49, "650 nm": 49}, "permittivity_at_633_nm": {"ε1": 9.3, "ε2": 20}, "interband_ε2": {"0.5 eV": 7.2, "0.75 eV": 20, "1 eV": 23, "1.25 eV": 22, "1.5 eV": 20, "2 eV": 20, "3 eV": 15, "5 eV": 11}, "colour_CIELAB": {"L*": 76, "a*": -2, "b*": 2, "C*": 3}, "sunlight_absorbed_by_an_opaque_piece_percent": 48, "daylight_through_a_10_nm_film_percent": 21, "width_of_hyperbolic_range_eV": 0.0, "absorption_of_a_small_sphere_in_water_um2_per_um3": {"400 to 700 nm": 12, "700 to 1350 nm": 5.4}, "mean_interband_ε2_from_800_to_2500_nm": 20}, "structure": {"cell": {"a": 8.961, "b": 5.848, "c": 5.322, "beta": 118.82}, "sites": [["Pd", "4a", 0, 0.0831, 0], ["Pt", "4a", 0.1646, 0.4255, 0.8307], ["Pt", "4a", 0.323, 0.0914, 0.6425], ["B", "4a", 0.0669, 0.2596, 0.4251], ["B", "4a", 0.2598, 0.2453, 0.2254]], "relaxed_in": "r²SCAN", "starting_structure": "a calculated one from the Alexandria database"}, "ground_state": {"method": "r²SCAN", "program": "dft", "energy_above_hull_meV_per_atom": 42, "magnetic_order": "none"}, "notes_on_the_results": {"notes": ["The mean ε₁ first rises through zero at 0.77 eV, but with an ε₂ of 25 that is too damped to count as a plasmon. The lowest zero that is sharp, or has little loss, is the plasmon at 20.58 eV.", "Up to 8 eV, the mean ε₂ of the transitions between bands has local peaks of 23 at 1.0 eV and 21 at 2.2 eV. It is already over 1 at 0.3 eV, the lowest energy that is looked at, so no onset is given. A clear window, in which it stays under 1 just above the plasmon, is looked for only where the plasmon lies under 5 eV.", "At 633 nm, depending on the polarisation, the reflectance runs from 48 to 51%, a contrast of 4 points by the unrounded values.", "The absorption of a small sphere of it in water has no strong, clear peak between 0.5 and 5 eV, but rises to 43 μm² per μm³ by 5 eV. The sphere's plasmon needs ε₁ near −3.5 and a small ε₂.", "From 4.74 eV to 6.06 eV, ε₁ is negative for one polarisation and positive for another, and that is the widest of several such stretches. But to count as hyperbolic it has to be larger in size than ε₂ in both, and no such range is 0.05 eV wide. Within that stretch it comes nearest at 5.76 eV, where ε is −2.2 + 9.8i at 54° from c and 2.5 + 8.9i at 25° from a."]}, "run_times": {"this_property": ["r²SCAN single point with independent-particle optics (10 atoms, 480 k-points, 132 bands, k·p interpolation between the k-points): 3.2 min on 4 vCPUs (AMD EPYC)."]}}